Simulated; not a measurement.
{"formula": "BaYAuTe3", "space_group": "Pnma", "property": "spin–orbit splittings at the band edges", "method": {"name": "r²SCAN with spin–orbit coupling", "program": "dft", "known_error": "In our tests on 11 semiconductors with no atom heavier than tellurium, r²SCAN's split-off energies were typically 5% under the measured ones (in Carrier and Wei, arXiv:cond-mat/0403409), while its gaps are usually too narrow, and its spin splittings have had only one test against measurement (Sakano et al., arXiv:1205.3005)."}, "notes": ["The bands, and so the gap, were made self-consistent with spin–orbit coupling, with no atom moved.", "The crystal has an inversion, which with time reversal keeps every level twofold, so no band's spins are split.", "The remaining notes are on the crystal's structure and ground state.", "Without spin–orbit coupling, a narrow gap in r²SCAN+rVV10 of a compound of Sb, Te, Hg or Tl can be too wide as well as too narrow.", "With spin–orbit coupling a gap in r²SCAN+rVV10 is usually too narrow, so it needn't be nearer the real one than the gap without."], "caution": "The crystal's structure or ground state is in some doubt; see the notes after the results.", "structure": {"cell": {"a": 11.465, "b": 4.448, "c": 14.9}, "sites": [["Ba", "4c", 0.234, 0.25, 0.0078], ["Y", "4c", 0.4791, 0.25, 0.2468], ["Au", "4c", 0.248, 0.25, 0.7155], ["Te", "4c", 0.061, 0.25, 0.604], ["Te", "4c", 0.2324, 0.25, 0.329], ["Te", "4c", 0.4577, 0.25, 0.6156]], "relaxed_in": "r²SCAN+rVV10", "starting_structure": "a calculated one from the Open Quantum Materials Database"}, "values": {"r²SCAN_gap_without_the_coupling_eV": 0.89, "r²SCAN_gap_with_the_coupling_eV": 0.72, "valence_top_at": "Γ", "conduction_bottom_at": "Γ", "valence_spin_splitting_meV": 0, "valence_spin_splitting_coefficient_α_eV_Å": 0, "conduction_spin_splitting_meV": 0, "conduction_spin_splitting_coefficient_α_eV_Å": 0}, "ground_state": {"method": "r²SCAN+rVV10", "program": "dft", "energy_above_hull_meV_per_atom": 0, "magnetic_order": "none"}, "notes_on_the_results": {"notes": ["Without the coupling, neither edge is a threefold level that lies clear of the other bands, so no split-off energy is given.", "The remaining notes are on the crystal's structure and ground state.", "The ground state's band edges weren't searched for again with spin–orbit coupling, so its gap with that may be too wide."]}, "run_times": {"this_property": ["r²SCAN single point (24 atoms, 12 k-points): 25 s on 4 vCPUs (Intel Xeon).", "r²SCAN single point (24 atoms, 60 k-points): 25 s on 16 vCPUs (Intel Xeon).", "r²SCAN single point with band energies, 2 runs (24 atoms, 40 k-points): 31 s (bands at 4 k-points) and 77 s (bands at 52 k-points) on 16 vCPUs (Intel Xeon).", "r²SCAN+SOC single point with band energies (24 atoms, 20 k-points, with a search for the band edges over many further k-points): 92 s on 16 vCPUs (Intel Xeon).", "Together these used 62 vCPU-minutes."]}}